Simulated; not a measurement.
{"formula": "Mg3Rh2PtIn3", "space_group": "P-62m", "property": "electric field gradients and quadrupole couplings", "method": {"name": "r²SCAN", "program": "dft", "known_error": "These runs use's own PAW data, which differ from the ground state's."}, "notes": ["The gradients are for atoms at rest. Vzz is the tensor's principal value of largest size. A coupling is the size of eQVzz/h, for the isotope's tabulated quadrupole moment Q (Stone, IAEA, INDC(NDS)-0833, 2021).", "Spin–orbit coupling is left out, which can move the gradients at and beside Pt and In. In our tests it moved some heavy elements' by next to nothing, and Bi's in Bi₂Se₃ by over half.", "We haven't compared a gradient at Pt with measurement, so the known error doesn't cover it."], "caution": "Some of these results are doubtful; see the notes after them.", "structure": {"cell": {"a": 7.589, "c": 3.19}, "sites": [["Mg", "3f", 0.2786, 0, 0], ["Rh", "2c", "1/3", "2/3", 0], ["Pt", "1b", 0, 0, 0.5], ["In", "3g", 0.6152, 0, 0.5]], "relaxed_in": "r²SCAN", "starting_structure": "a calculated one from the Alexandria database"}, "values": {"sites": {"Mg": {"Vzz_1e21_V_per_m2": -1.32, "asymmetry": 0.35, "isotope": "25Mg", "quadrupole_coupling_size_MHz": 6.36, "highest_NQR_line_MHz": 1.87}, "Rh": {"Vzz_1e21_V_per_m2": 2.35, "asymmetry": 0.0}, "Pt": {"Vzz_1e21_V_per_m2": 9.74, "asymmetry": 0.0, "Vzz_axis": "along c"}, "In": {"Vzz_1e21_V_per_m2": -6.98, "asymmetry": 0.57, "isotope": "115In", "quadrupole_coupling_size_MHz": 130, "highest_NQR_line_MHz": 21.1}}}, "ground_state": {"method": "r²SCAN", "program": "dft", "energy_above_hull_meV_per_atom": 64, "magnetic_order": "none"}, "notes_on_the_results": {"notes": ["By Löwdin's projections in the DFT code, Pt's d orbitals hold 9.38 electrons, and dxy + dx²−y² − (dxz + dyz)/2 − dz² is −0.04, with z along the axis of Vzz. These counts move charge from anions to cations, so they compare only between sites with like neighbours, and to about 0.03 electron. A positive imbalance makes Vzz more positive, but uneven p orbitals, which aren't counted, often outweigh it.", "The gradient at Pt is what is left of large parts that cancel.", "At Mg, Rh and In, a coarser mesh of k-points may change the gradient by up to a quarter, or by 0.04 × 10²¹ V/m² where it is small."]}, "run_times": {"this_property": ["r²SCAN single point with electric field gradients (9 atoms, 3,146 k-points): 2.2 min on 4 vCPUs (Intel Xeon).", "r²SCAN single point with electric field gradients on a coarser k-mesh as a check (9 atoms, 1,620 k-points): 86 s on 4 vCPUs (Intel Xeon).", "r²SCAN single point (9 atoms, 784 k-points): 25 s on 4 vCPUs (AMD EPYC).", "Together these used 16 vCPU-minutes."]}}